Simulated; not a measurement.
{"formula": "C12H20Si2", "space_group": "C222_1", "property": "band gap under pressure", "method": {"name": "r²SCAN+rVV10, from cells of slightly less and more volume with the shape and atoms relaxed, at 0 K", "program": "dft", "known_error": "In our tests of r²SCAN on nine mostly stiff crystals without moments, the gap's dE/d ln V was on average 1.0 eV from the measured one and its dE/dP 7 meV per GPa, though a soft crystal's error per GPa can be many times that."}, "notes": ["Its molecules, chains or layers are only weakly bound to one another, so the modulus, and any slope per GPa, is rough.", "The remaining notes are on the crystal's structure and ground state.", "In a crystal of molecules, the gap in r²SCAN+rVV10 was typically 35 to 45% narrower than by G₀W₀ in our tests."], "structure": {"cell": {"a": 9.882, "b": 10.359, "c": 12.468}, "sites": [["Si", "8c", 0.028, 0.2048, 0.1582], ["C", "8c", 0.0299, 0.2671, 0.8075], ["C", "8c", 0.0787, 0.3723, 0.1166], ["C", "8c", 0.0994, 0.1472, 0.832], ["C", "8c", 0.1189, 0.1482, 0.4241], ["C", "8c", 0.1419, 0.0394, 0.848], ["C", "8c", 0.1796, 0.0933, 0.1337], ["H", "8c", -0.0073, 0.438, 0.1257], ["H", "8c", 0.0526, 0.2802, 0.6347], ["H", "8c", 0.0961, 0.3511, 0.8169], ["H", "8c", 0.0893, 0.1306, 0.5072], ["H", "8c", 0.1114, 0.3759, 0.0328], ["H", "8c", 0.1605, 0.0582, 0.3926], ["H", "8c", 0.1619, 0.4081, 0.1663], ["H", "8c", 0.1986, 0.2214, 0.4226], ["H", "8c", 0.2143, 0.1082, 0.0511], ["H", "8c", 0.2618, 0.1227, 0.1874]], "relaxed_in": "r²SCAN+rVV10", "starting_structure": "a measured one from the Crystallography Open Database"}, "values": {"gap_slope_with_pressure_meV_per_GPa": 256, "gap_slope_with_log_volume_eV": -2.36, "least_direct_gap_slope_with_log_volume_eV": -2.39, "hydrostatic_bulk_modulus_GPa": 9.2}, "ground_state": {"method": "r²SCAN+rVV10", "program": "dft", "energy_above_hull_meV_per_atom": 202, "band_gap_eV": 5.13, "magnetic_order": "none"}, "notes_on_the_results": {"notes": ["With 2% less and more volume (steps of 0.02 in ln V), and the shape and atoms relaxed, the pressure changes by +0.20 and −0.17 GPa, which is a bulk modulus of 9.2 GPa. Each 1% of volume changes a by 0.39%, b by 0.19% and c by 0.42%.", "The r²SCAN+rVV10 gap changes by +48 meV when squeezed and by −46 meV when stretched, so dE/d ln V is −2.36 eV and dE/dP is 255.5 meV per GPa.", "The least direct gap changes by +48 meV when squeezed and by −47 meV when stretched, so its dE/d ln V is −2.39 eV and its dE/dP is 259.1 meV per GPa.", "The remaining notes are on the crystal's structure and ground state.", "Its volume ends 8% smaller than in the measured structure from which it began. The calculation leaves out thermal and zero-point expansion."]}, "run_times": {"this_property": ["r²SCAN+rVV10 relaxation in a fixed cell, 8 runs (68 atoms, 72 k-points): from 26 s (1 step) to 76 s (6 steps) on 16 vCPUs, summing to 5.8 min.", "r²SCAN+rVV10 single point with band energies, 3 runs (68 atoms, 16 k-points, bands at 14 k-points): 12 to 18 s each on 16 vCPUs, summing to 43 s.", "Together these used 1.8 vCPU-hours."]}}